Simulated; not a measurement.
{"formula": "IrPd2Al2", "space_group": "Cmmm", "property": "optical response and colour of a metal", "method": {"name": "r²SCAN", "program": "dft", "known_error": "In our tests on 21 metals, its reflectance near 633 nm missed the measured one by 4 percentage points in the median, but by 19 to 28 in copper, TiN and AuAl₂, and in an earlier test by 38 in VN."}, "notes": ["The spectrum is that of independent particles, without local fields or spin–orbit coupling. The free electrons' damping isn't calculated, but taken as 0.1 eV. The transitions between bands are smeared by 0.1 eV, and their lifetimes, which would smooth peaks and dips, are left out.", "A reflectance is a flat surface's at normal incidence, and the colour is that of its mirror reflection in daylight. They and ε are means over polarisations. The film is free-standing and has that mean ε, and the sunlight is AM1.5G. The sphere is far smaller than the wavelength, and a value for a range is a mean over photon energy.", "The lowest plasmon is taken as the first energy at which ε₁ rises through zero with an ε₂ under 2, or under 5 if that zero is sharp. The strongest peak of energy loss can lie far higher. Over 8 eV ε₁ often grazes zero, so the plasmon can be many eV wide, and another zero could have counted. Its energy hasn't been tested against measurement."], "structure": {"cell": {"a": 2.935, "b": 16.785, "c": 2.932}, "sites": [["Ir", "2a", 0, 0, 0], ["Pd", "4i", 0, 0.18, 0], ["Al", "4j", 0, 0.4075, 0.5]], "relaxed_in": "r²SCAN", "starting_structure": "a calculated one from the Alexandria database"}, "values": {"unscreened_plasma_energy_of_free_electrons_eV": 5.5, "least_unscreened_plasma_energy_over_polarisations_eV": 5.12, "polarisation_of_plasmon_and_onset": "along a", "lowest_plasmon_eV": 19.61, "interband_onset_eV": null, "reflectance_percent": {"450 nm": 46, "550 nm": 50, "633 nm": 52, "650 nm": 53}, "permittivity_at_633_nm": {"ε1": -2.0, "ε2": 16}, "interband_ε2": {"0.5 eV": 16, "0.75 eV": 7.8, "1 eV": 16, "1.25 eV": 24, "1.5 eV": 23, "2 eV": 16, "3 eV": 10, "5 eV": 7.5}, "plasmonic_quality_−ε1/ε2_at_633_nm": 0.12, "colour_CIELAB": {"L*": 76, "a*": 0, "b*": 4, "C*": 4}, "sunlight_absorbed_by_an_opaque_piece_percent": 43, "daylight_through_a_10_nm_film_percent": 30, "width_of_hyperbolic_range_eV": 0.0, "absorption_of_a_small_sphere_in_water_um2_per_um3": {"400 to 700 nm": 19, "700 to 1350 nm": 7.0}, "mean_interband_ε2_from_800_to_2500_nm": 17}, "ground_state": {"method": "r²SCAN", "program": "dft", "energy_above_hull_meV_per_atom": 60, "magnetic_order": "none"}, "notes_on_the_results": {"notes": ["The free electrons' plasma energy is 5.50 eV (6.0 along a, 5.1 along b and 5.3 along c). The plasmon is given for light polarised along a, where the crystal conducts best. That polarisation's ε₁ first rises through zero at 1.74 eV, but with an ε₂ of 12 that is too damped to count as a plasmon. The lowest zero that is sharp, or has little loss, is the plasmon at 19.61 eV.", "Up to 8 eV, the mean ε₂ of the transitions between bands has local peaks of 24 at 1.4 eV and 6.6 at 7.4 eV. For light polarised along a, the ε₂ of the transitions between bands is already over 1 at 0.3 eV, the lowest energy that is looked at, so no onset is given. A clear window, in which it stays under 1 just above the plasmon, is looked for only where the plasmon lies under 5 eV.", "At 633 nm, by axis, ε is 0.64 + 13i along a, −8.4 + 20i along b and 1.9 + 16i along c. Depending on the polarisation, it reflects 46% along a, 63% along b and 48% along c, a contrast of 17 points.", "The absorption of a small sphere of it in water has no strong, clear peak between 0.5 and 5 eV, but rises to 56 μm² per μm³ by 5 eV. The sphere's plasmon needs ε₁ near −3.5 and a small ε₂.", "From 1.73 eV to 6.61 eV, ε₁ is negative for one polarisation and positive for another, and that is the widest of several such stretches. But to count as hyperbolic it has to be larger in size than ε₂ in both, and no such range is 0.05 eV wide. Within that stretch it comes nearest at 3.06 eV, where ε is 2.2 + 8.1i along a, −2.3 + 8.5i along b and 1.3 + 13i along c."]}, "run_times": {"this_property": ["r²SCAN single point with independent-particle optics (5 atoms, 810 k-points, 68 bands, k·p interpolation between the k-points): 1.7 min on 4 vCPUs (Intel Xeon)."]}}